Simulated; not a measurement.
{"material": "amorphous Zr₀.₆Si₀.₄O₂ on monolayer WSe₂", "family": "amorphous insulators on monolayer channels", "design": {"channel": "WSe2", "host": "Zr", "guest": "Si", "share": 0.4, "nitrogen": 0}, "what": "one periodic stack of amorphous Zr₀.₆Si₀.₄O₂ and monolayer WSe₂, with two interfaces", "formula": "W12Zr25H8O88Se24Si17", "method": "A stack is periodic, with one perfect trigonal prismatic sheet of 12 formula units between the two faces of a film of the insulator. The film was melted and quenched alone by the learned potential PET-MAD, with every mass set to 25 u, and four hydrogens on each face, which extra anions balance (two H₂O in an oxide). Restraints kept it within 21 Å, the anions apart, and each hydrogen on an anion near its face. That potential, with D3's dispersion, laid the sheet on the film and set the stack's height. Then r²SCAN+rVV10 relaxed its atoms for up to about eight steps at Γ, and r²SCAN at one other k-point lined up the sheet and the film's middle by the potentials at their atoms. The insulator's edges are medians over 6 cells of the glass alone, which PET-MAD quenched and r²SCAN relaxed. They are from PBE0 with 1/ε∞ of exact exchange, in one snapshot of PET-MAD's zero-point and 300 K vibrations. The sheet is cut from the 2H crystal, as r²SCAN+rVV10 relaxes that. Its edges are the free sheet's in HSE06, each moved as spin–orbit coupling moves r²SCAN's. The code is our DFT code, but for the crystal, the spin–orbit shifts and the glass's ε∞, which are VASP's.", "check_against_measurements": {"summary": "This method failed its check, against 20 barriers for holes by photoemission on MoS₂ and WS₂ of one or more layers. A change of insulator was 1.31 eV off (root mean square), where 0.5 was allowed and predicting no change gives 1.28. The values were 1.0 eV off, and the worst, one each of TiO₂ and ZnO, 2.5 eV. Three changes of channel on silica were 0.95 eV off, against 0.57. Six conduction edges by internal photoemission were from 0.4 eV too low to 1.4 eV too high. These figures are from before hydrogen was tethered to the anions in the melt. The channel's gap, which the barrier for electrons subtracts, is unchecked, as are the density, the permittivity and the bonds.", "properties": {}}, "caveats": ["The barriers rest on the dipoles of the film's faces, which the potential and the assumed amount of hydrogen set, and the standard errors leave that out. The potential feels no long-range field, and nothing keeps a film unpolarised. So a stack's barriers are for the film's middle, between faces whose own can differ by 2 eV. An insulator that is grown on a sheet may meet it quite differently, and its screening of the sheet's gap isn't included.", "A stack has a gap if r²SCAN gives it over 0.3 eV at its one k-point. The others are averaged in, and the mean is unsound if they are the majority.", "By our own rule, a cell is partly crystallised if its cations' strongest Bragg peak is over half a perfect crystal's. Glassy ones have 0.15 to 0.4 of it, and some lie between.", "The hybrid's gaps of these glasses can miss those of real films by about 2 eV either way. Silica's is 9.9 eV against a measured 8.9 (Afanas'ev and Stesmans, 2000).", "The quick quench leaves defects in some films, such as molecules of water, or silicon with under four anions."], "this_stack": {"electron_barrier_ev": 0.98, "hole_barrier_ev": 3.984, "r2scan_gap_at_one_k_point_ev": 2.31}, "mean_of_all_stacks": {"electron_barrier_ev": 1.179, "hole_barrier_ev": 3.785, "percent_with_a_gap": 100.0}, "partly_crystallised": false, "strongest_bragg_peak_of_the_cations": 0.275, "closest_pair_across_without_hydrogen": {"atoms": "Se–O", "angstrom": 3.04}, "hydrogens_on_no_anion": 0, "oxygens_with_two_or_more_hydrogens": 0, "silicons_with_under_four_anions": 0, "quench_ps": 14.1, "structure_from_learned_potential": {"lattice_angstrom": [[11.424, 0.0, 0.0], [-5.712, 9.894, 0.0], [0.0, 0.0, 26.725]], "sites_fractional": [["W", 0.1628, 0.6678, 0.0622], ["Se", 0.8285, 0.3331, 0.001], ["Se", 0.8289, 0.3355, 0.1247], ["W", 0.3268, 0.0003, 0.0636], ["Se", 0.9954, 0.6678, 0.0001], ["Se", 0.9944, 0.6685, 0.1232], ["W", 0.1617, 0.1677, 0.0632], ["Se", 0.828, 0.8347, 0.0], ["Se", 0.8283, 0.8338, 0.1246], ["W", 0.3289, 0.501, 0.0626], ["Se", 0.9955, 0.1672, 0.001], ["Se", 0.9945, 0.1676, 0.1253], ["W", 0.4955, 0.8343, 0.0629], ["Se", 0.162, 0.5004, 0.0002], ["Se", 0.1626, 0.5012, 0.1243], ["W", 0.4936, 0.3343, 0.0633], ["Se", 0.1628, 0.0023, 0.0005], ["Se", 0.1602, 0.0003, 0.1255], ["W", 0.6614, 0.6678, 0.0623], ["Se", 0.3277, 0.3339, 0.0008], ["Se", 0.3277, 0.3349, 0.1256], ["W", 0.828, 0.0005, 0.0629], ["Se", 0.495, 0.668, 0.0002], ["Se", 0.4954, 0.6676, 0.125], ["W", 0.6614, 0.167, 0.0632], ["Se", 0.3293, 0.8356, 0.0006], ["Se", 0.3277, 0.8329, 0.1252], ["W", 0.8277, 0.5007, 0.0621], ["Se", 0.4932, 0.1668, 0.0021], ["Se", 0.4948, 0.1677, 0.1255], ["W", 0.9951, 0.8359, 0.0621], ["Se", 0.6603, 0.4995, 0.0002], ["Se", 0.6623, 0.5017, 0.1247], ["W", 0.9958, 0.3341, 0.0628], ["Se", 0.6619, 0.0016, 0.0006], ["Se", 0.6618, 0.0008, 0.1253], ["O", 0.9169, 0.7807, 0.5607], ["Si", 0.6686, 0.5147, 0.6494], ["Zr", 0.4197, 0.3017, 0.5914], ["O", 0.0198, 0.3449, 0.687], ["O", 0.3733, 0.7876, 0.6053], ["O", 0.1512, 0.3101, 0.5941], ["O", 0.7058, 0.0926, 0.3281], ["O", 0.4221, 0.3877, 0.5205], ["Zr", 0.7292, 0.4877, 0.7589], ["O", 0.121, 0.0592, 0.448], ["Si", 0.3851, 0.6903, 0.3191], ["O", 0.5828, 0.7017, 0.7657], ["O", 0.3486, 0.5587, 0.7143], ["Si", 0.4079, 0.2078, 0.7698], ["O", 0.4233, 0.6403, 0.4372], ["O", 0.432, 0.8062, 0.3636], ["O", 0.1492, 0.6844, 0.6981], ["O", 0.9306, 0.079, 0.6397], ["O", 0.87, 0.4193, 0.7395], ["Zr", 0.2767, 0.2364, 0.4757], ["O", 0.2697, 0.1086, 0.5367], ["Zr", 0.3396, 0.7343, 0.6781], ["Zr", 0.1761, 0.6639, 0.5714], ["Si", 0.6606, 0.7595, 0.2925], ["O", 0.7191, 0.6004, 0.5024], ["Si", 0.4314, 0.1548, 0.3911], ["O", 0.5431, 0.7202, 0.6681], ["Zr", 0.9662, 0.9264, 0.6108], ["O", 0.3187, 0.3861, 0.4248], ["O", 0.7429, 0.332, 0.8156], ["Zr", 0.9922, 0.5128, 0.6743], ["O", 0.874, 0.1795, 0.8884], ["O", 0.2822, 0.0481, 0.3714], ["Zr", 0.7904, 0.0796, 0.5898], ["Si", 0.0812, 0.3282, 0.5457], ["O", 0.3033, 0.7235, 0.5117], ["O", 0.1647, 0.2122, 0.6958], ["Si", 0.2897, 0.2845, 0.8552], ["O", 0.93, 0.3882, 0.4569], ["O", 0.7566, 0.8352, 0.2449], ["O", 0.6226, 0.5858, 0.4083], ["O", 0.9134, 0.0133, 0.5477], ["O", 0.6928, 0.2993, 0.5148], ["O", 0.2642, 0.6871, 0.2878], ["Zr", 0.9413, 0.0272, 0.4737], ["O", 0.9667, 0.5304, 0.5989], ["O", 0.1329, 0.165, 0.8621], ["Si", 0.8012, 0.2769, 0.7723], ["O", 0.8219, 0.6869, 0.7696], ["O", 0.8124, 0.8211, 0.6591], ["O", 0.6869, 0.6384, 0.3098], ["O", 0.7633, 0.911, 0.433], ["O", 0.9229, 0.8151, 0.4609], ["O", 0.8086, 0.9138, 0.8376], ["O", 0.746, 0.9783, 0.7231], ["Si", 0.6397, 0.0293, 0.7049], ["O", 0.3364, 0.2864, 0.7969], ["Si", 0.8902, 0.2524, 0.4242], ["O", 0.2428, 0.9057, 0.4704], ["O", 0.9658, 0.8441, 0.3615], ["O", 0.6384, 0.1921, 0.9082], ["O", 0.9595, 0.6174, 0.5011], ["Si", 0.8788, 0.7024, 0.508], ["O", 0.7365, 0.1401, 0.4368], ["O", 0.0129, 0.5294, 0.3185], ["O", 0.8053, 0.5386, 0.6777], ["O", 0.4306, 0.1933, 0.4516], ["O", 0.1109, 0.4795, 0.5324], ["O", 0.323, 0.1544, 0.6383], ["O", 0.1954, 0.5561, 0.6333], ["O", 0.7189, 0.3762, 0.2986], ["Si", 0.2202, 0.1031, 0.6845], ["O", 0.404, 0.2795, 0.8903], ["Zr", 0.8837, 0.4252, 0.5293], ["O", 0.1801, 0.8458, 0.5665], ["O", 0.9081, 0.2741, 0.2409], ["O", 0.1424, 0.7361, 0.3987], ["Zr", 0.7889, 0.8401, 0.7695], ["O", 0.112, 0.2465, 0.5032], ["Zr", 0.2209, 0.3992, 0.6595], ["Si", 0.2746, 0.9669, 0.5285], ["Zr", 0.3154, 0.7586, 0.4382], ["Zr", 0.8188, 0.2803, 0.3028], ["O", 0.507, 0.9062, 0.4587], ["Zr", 0.5033, 0.8471, 0.5404], ["Zr", 0.5363, 0.5651, 0.4801], ["O", 0.9151, 0.3266, 0.3703], ["O", 0.6642, 0.0406, 0.5318], ["Zr", 0.5723, 0.1222, 0.4802], ["Zr", 0.7853, 0.7681, 0.3936], ["O", 0.4828, 0.912, 0.7061], ["Si", 0.3113, 0.5145, 0.404], ["O", 0.3936, 0.4256, 0.6324], ["Zr", 0.953, 0.1438, 0.7107], ["O", 0.6755, 0.1549, 0.7427], ["O", 0.6986, 0.8496, 0.344], ["O", 0.5477, 0.321, 0.7447], ["O", 0.4973, 0.296, 0.3619], ["O", 0.9718, 0.1749, 0.4251], ["O", 0.9739, 0.0331, 0.7642], ["O", 0.6638, 0.8668, 0.594], ["Zr", 0.6301, 0.9681, 0.3863], ["Si", 0.5129, 0.6179, 0.7164], ["O", 0.9097, 0.2249, 0.7821], ["O", 0.5928, 0.5353, 0.7016], ["Si", 0.669, 0.7567, 0.63], ["Zr", 0.6609, 0.47, 0.3468], ["Zr", 0.997, 0.5363, 0.3943], ["Zr", 0.5675, 0.2729, 0.8618], ["O", 0.6951, 0.0974, 0.65], ["O", 0.2977, 0.0934, 0.7331], ["O", 0.1847, 0.5403, 0.4146], ["O", 0.5062, 0.7208, 0.2801], ["O", 0.538, 0.7005, 0.5237], ["O", 0.434, 0.0129, 0.5361], ["O", 0.8298, 0.5489, 0.3879], ["O", 0.0937, 0.9625, 0.6663], ["Zr", 0.949, 0.1062, 0.8362], ["Si", 0.1074, 0.6426, 0.2779], ["O", 0.0877, 0.7729, 0.2754], ["Zr", 0.1232, 0.9066, 0.4073], ["O", 0.9154, 0.2633, 0.5548], ["O", 0.5213, 0.0827, 0.3976], ["O", 0.6465, 0.478, 0.8345], ["O", 0.6576, 0.6177, 0.6094], ["O", 0.0684, 0.5674, 0.2233], ["O", 0.6041, 0.374, 0.6193], ["O", 0.4484, 0.1363, 0.8139], ["O", 0.3438, 0.5438, 0.3445], ["O", 0.2812, 0.4217, 0.8663], ["H", 0.0359, 0.7899, 0.3001], ["H", 0.0304, 0.6044, 0.2001], ["H", 0.7582, 0.9152, 0.2329], ["H", 0.9704, 0.3578, 0.2243], ["H", 0.7147, 0.1781, 0.9014], ["H", 0.6108, 0.5367, 0.841], ["H", 0.3594, 0.507, 0.8588], ["H", 0.9293, 0.2688, 0.9019]]}, "structure_after_r2scan": {"lattice_angstrom": [[11.424, 0.0, 0.0], [-5.712, 9.894, 0.0], [0.0, 0.0, 26.725]], "sites_fractional": [["W", 0.1674, 0.682, 0.0626], ["Se", 0.8331, 0.348, 0.0004], ["Se", 0.833, 0.3496, 0.1253], ["W", 0.332, 0.0149, 0.0634], ["Se", 0.0001, 0.6827, 0.0002], ["Se", 0.9993, 0.6834, 0.1237], ["W", 0.1674, 0.1826, 0.0634], ["Se", 0.833, 0.8499, 0.9998], ["Se", 0.8332, 0.8489, 0.1251], ["W", 0.3331, 0.5153, 0.063], ["Se", 0.001, 0.1823, 0.001], ["Se", 0.9997, 0.1821, 0.1256], ["W", 0.5, 0.8493, 0.0631], ["Se", 0.1667, 0.5151, 0.0002], ["Se", 0.1673, 0.5157, 0.1254], ["W", 0.4991, 0.3493, 0.0634], ["Se", 0.1676, 0.0171, 0.0002], ["Se", 0.1657, 0.0152, 0.1258], ["W", 0.667, 0.6825, 0.0625], ["Se", 0.3329, 0.349, 0.0007], ["Se", 0.3331, 0.3495, 0.126], ["W", 0.8327, 0.0154, 0.063], ["Se", 0.4996, 0.6825, 0.0005], ["Se", 0.5008, 0.6824, 0.1254], ["W", 0.6663, 0.1821, 0.0631], ["Se", 0.3337, 0.8496, 0.0005], ["Se", 0.3327, 0.8481, 0.1257], ["W", 0.8322, 0.5148, 0.0624], ["Se", 0.4985, 0.1822, 0.0015], ["Se", 0.4994, 0.1821, 0.1258], ["W", 0.0, 0.8509, 0.0623], ["Se", 0.6651, 0.5144, 0.0001], ["Se", 0.667, 0.5163, 0.1253], ["W", 0.0002, 0.3494, 0.0631], ["Se", 0.6663, 0.0157, 0.0006], ["Se", 0.6666, 0.0156, 0.1258], ["O", 0.9091, 0.7702, 0.5621], ["Si", 0.6706, 0.5081, 0.6494], ["Zr", 0.4227, 0.2959, 0.5905], ["O", 0.0234, 0.3408, 0.6864], ["O", 0.3706, 0.7853, 0.605], ["O", 0.153, 0.3078, 0.5926], ["O", 0.7054, 0.0786, 0.3308], ["O", 0.4222, 0.3822, 0.5199], ["Zr", 0.7313, 0.4805, 0.76], ["O", 0.1226, 0.0635, 0.4429], ["Si", 0.3804, 0.6915, 0.3189], ["O", 0.5874, 0.702, 0.763], ["O", 0.3514, 0.5541, 0.7131], ["Si", 0.4137, 0.2055, 0.7689], ["O", 0.4183, 0.6432, 0.4369], ["O", 0.4252, 0.8061, 0.364], ["O", 0.1509, 0.6793, 0.6975], ["O", 0.933, 0.0741, 0.6387], ["O", 0.873, 0.4134, 0.7393], ["Zr", 0.2755, 0.2327, 0.4746], ["O", 0.2606, 0.1024, 0.5353], ["Zr", 0.3414, 0.7299, 0.678], ["Zr", 0.1748, 0.6611, 0.5718], ["Si", 0.6568, 0.7554, 0.2952], ["O", 0.7176, 0.6186, 0.4945], ["Si", 0.4309, 0.1507, 0.3905], ["O", 0.5442, 0.7136, 0.6653], ["Zr", 0.97, 0.9226, 0.6104], ["O", 0.3169, 0.3913, 0.4274], ["O", 0.7445, 0.3263, 0.8149], ["Zr", 0.993, 0.5073, 0.6746], ["O", 0.8802, 0.1759, 0.8872], ["O", 0.2853, 0.0393, 0.3692], ["Zr", 0.7914, 0.0719, 0.5883], ["Si", 0.0809, 0.3254, 0.5448], ["O", 0.2967, 0.723, 0.5114], ["O", 0.1682, 0.2083, 0.6943], ["Si", 0.2942, 0.2812, 0.8538], ["O", 0.9254, 0.3829, 0.4579], ["O", 0.7626, 0.8446, 0.252], ["O", 0.6025, 0.5731, 0.4049], ["O", 0.9163, 0.0093, 0.5466], ["O", 0.6885, 0.2967, 0.515], ["O", 0.2597, 0.6849, 0.2864], ["Zr", 0.9438, 0.0281, 0.4723], ["O", 0.967, 0.5254, 0.5988], ["O", 0.1377, 0.1594, 0.8591], ["Si", 0.8033, 0.2706, 0.772], ["O", 0.8232, 0.6802, 0.769], ["O", 0.8133, 0.8154, 0.6572], ["O", 0.6747, 0.6254, 0.3054], ["O", 0.7606, 0.9019, 0.4379], ["O", 0.9368, 0.8218, 0.4629], ["O", 0.8122, 0.9079, 0.8359], ["O", 0.7499, 0.9741, 0.7219], ["Si", 0.6437, 0.0244, 0.7039], ["O", 0.3425, 0.2842, 0.7955], ["Si", 0.8847, 0.2477, 0.4243], ["O", 0.2414, 0.9066, 0.4686], ["O", 0.9532, 0.8432, 0.3635], ["O", 0.6391, 0.1758, 0.9058], ["O", 0.9455, 0.6074, 0.5005], ["Si", 0.877, 0.7031, 0.5076], ["O", 0.7354, 0.1308, 0.4398], ["O", 0.0114, 0.5324, 0.322], ["O", 0.8074, 0.5316, 0.6773], ["O", 0.4263, 0.1887, 0.4509], ["O", 0.1106, 0.477, 0.5323], ["O", 0.3225, 0.1465, 0.6364], ["O", 0.1982, 0.5526, 0.6328], ["O", 0.7149, 0.369, 0.3022], ["Si", 0.2229, 0.0985, 0.6837], ["O", 0.4063, 0.2743, 0.8891], ["Zr", 0.8796, 0.4193, 0.5302], ["O", 0.1736, 0.8412, 0.565], ["O", 0.9096, 0.2772, 0.2439], ["O", 0.1312, 0.7312, 0.4013], ["Zr", 0.7936, 0.8356, 0.7683], ["O", 0.1088, 0.243, 0.5016], ["Zr", 0.2238, 0.3958, 0.6584], ["Si", 0.2695, 0.963, 0.5271], ["Zr", 0.3084, 0.7585, 0.4378], ["Zr", 0.8077, 0.2666, 0.3036], ["O", 0.5031, 0.9026, 0.4594], ["Zr", 0.4986, 0.8419, 0.5403], ["Zr", 0.5218, 0.5591, 0.4784], ["O", 0.8996, 0.3236, 0.3715], ["O", 0.6589, 0.0361, 0.5331], ["Zr", 0.5689, 0.1182, 0.4802], ["Zr", 0.7809, 0.7526, 0.4012], ["O", 0.4867, 0.9067, 0.7051], ["Si", 0.3055, 0.5161, 0.4039], ["O", 0.3953, 0.4178, 0.6318], ["Zr", 0.956, 0.1395, 0.7099], ["O", 0.6786, 0.15, 0.7414], ["O", 0.6885, 0.8289, 0.3505], ["O", 0.552, 0.317, 0.7423], ["O", 0.4892, 0.2918, 0.3617], ["O", 0.9689, 0.1726, 0.4224], ["O", 0.9779, 0.0284, 0.7624], ["O", 0.6653, 0.8587, 0.591], ["Zr", 0.6286, 0.957, 0.3888], ["Si", 0.5163, 0.6145, 0.7146], ["O", 0.9114, 0.2182, 0.7812], ["O", 0.5956, 0.5314, 0.7006], ["Si", 0.6704, 0.749, 0.6275], ["Zr", 0.6517, 0.4674, 0.3462], ["Zr", 0.9855, 0.5338, 0.396], ["Zr", 0.5697, 0.2647, 0.8635], ["O", 0.6986, 0.0914, 0.6488], ["O", 0.3025, 0.0913, 0.7321], ["O", 0.1785, 0.5407, 0.4149], ["O", 0.5057, 0.7262, 0.2816], ["O", 0.5153, 0.6824, 0.5264], ["O", 0.4289, 0.0104, 0.5359], ["O", 0.8237, 0.5607, 0.3893], ["O", 0.0949, 0.9568, 0.6669], ["Zr", 0.9526, 0.1008, 0.8359], ["Si", 0.1026, 0.6457, 0.2809], ["O", 0.101, 0.7862, 0.2868], ["Zr", 0.1197, 0.9056, 0.4036], ["O", 0.9147, 0.2578, 0.5539], ["O", 0.5278, 0.0867, 0.3987], ["O", 0.6477, 0.4694, 0.8341], ["O", 0.6588, 0.6087, 0.6081], ["O", 0.0449, 0.5708, 0.2273], ["O", 0.6062, 0.3667, 0.6193], ["O", 0.4553, 0.1347, 0.8126], ["O", 0.3378, 0.5445, 0.3445], ["O", 0.2816, 0.4158, 0.8642], ["H", 0.0198, 0.787, 0.2962], ["H", 0.0317, 0.6211, 0.201], ["H", 0.7536, 0.9146, 0.2357], ["H", 0.9607, 0.3601, 0.225], ["H", 0.7181, 0.1651, 0.9005], ["H", 0.6197, 0.5326, 0.8439], ["H", 0.3613, 0.5032, 0.8658], ["H", 0.9336, 0.2576, 0.9061]]}, "definitions": "The barrier for holes is the channel's valence edge less the insulator's, and that for electrons is the insulator's conduction edge less the channel's. By our own rule, the glass's valence edge passes over one filled level for every 20 anions, which in oxides usually puts it 0.2 to 0.7 eV under the highest, and with nitrogen can put it further. Its conduction edge passes over up to as many empty levels that are spread over fewer than ten atoms.", "run_times": ["r²SCAN and HSE06 on the channel in our DFT code, 2 runs (3 to 12 atoms): 24 to 45 s each on 16 vCPUs (AMD EPYC, Intel Xeon).", "melt, quench and vibrations of the glass with PET-MAD, 6 runs (105 atoms): 1,181 to 1,304 s each on 4 vCPUs (Intel Xeon).", "r²SCAN relaxation of the glass in our DFT code, 6 runs (105 atoms): 92 to 478 s each on 16 vCPUs (AMD EPYC, Intel Xeon).", "levels of the glass in our DFT code, once with HSE06 and twice with dielectric-dependent PBE0, 6 runs (105 atoms): 206 to 408 s each on 16 vCPUs (AMD EPYC, Intel Xeon).", "melt and quench of the film with PET-MAD, 16 runs (138 atoms): 1,453 to 2,209 s each on 4 vCPUs (AMD EPYC, Intel Xeon).", "relaxation of the sheet on the film with PET-MAD and D3, 16 runs (174 atoms): 451 to 683 s each on 4 vCPUs (AMD EPYC).", "r²SCAN+rVV10 relaxation of the stack in our DFT code, 16 runs (174 atoms): 61 to 238 s each on 16 vCPUs (AMD EPYC, Intel Xeon)."]}